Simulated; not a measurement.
{"formula": "CsInGe", "space_group": "P4/nmm", "property": "electric field gradients and quadrupole couplings", "method": {"name": "r²SCAN", "program": "dft", "known_error": "In our tests on 74 crystals, 83 quadrupole couplings of various elements lay typically 10% from the measured ones, and within 25% four times in five, though small ones can be far off."}, "notes": ["The gradients are for atoms at rest. Vzz is the tensor's principal value of largest size. A coupling is the size of eQVzz/h, for the isotope's tabulated quadrupole moment Q (Stone, IAEA, INDC(NDS)-0833, 2021).", "Spin–orbit coupling is left out, which can move the gradients at and beside In. In our tests it moved some heavy elements' by next to nothing, and Bi's in Bi₂Se₃ by over half."], "caution": "Some of these results are doubtful; see the notes after them.", "structure": {"origin_choice": 2, "cell": {"a": 4.708, "c": 9.101}, "sites": [["Cs", "2c", 0.25, 0.25, 0.3465], ["In", "2a", 0.75, 0.25, 0], ["Ge", "2c", 0.25, 0.25, 0.8189]], "relaxed_in": "r²SCAN", "starting_structure": "a calculated one from the Alexandria database"}, "values": {"sites": {"Cs": {"Vzz_1e21_V_per_m2": 1.26, "asymmetry": 0.0, "isotope": "133Cs", "quadrupole_coupling_size_MHz": 0.105, "highest_NQR_line_MHz": 0.022}, "In": {"Vzz_1e21_V_per_m2": -4.48, "asymmetry": 0.0, "Vzz_axis": "along c", "isotope": "115In", "quadrupole_coupling_size_MHz": 83.6, "highest_NQR_line_MHz": 13.9}, "Ge": {"Vzz_1e21_V_per_m2": -4.1, "asymmetry": 0.0, "isotope": "73Ge", "quadrupole_coupling_size_MHz": 19.5, "highest_NQR_line_MHz": 3.24}}}, "ground_state": {"method": "r²SCAN", "program": "dft", "energy_above_hull_meV_per_atom": 37, "magnetic_order": "none"}, "notes_on_the_results": {"notes": ["By Löwdin's projections, In's p orbital along the axis of Vzz holds 0.62 electrons, and the two across it 0.57 each on average. These counts move charge from anions to cations, so they compare only between sites with like neighbours, and to about 0.03 electron. In our tests an imbalance of under 0.2 electron followed the gradient poorly.", "At Cs and Ge, a coarser mesh of k-points may change the gradient by up to a quarter, or by 0.04 × 10²¹ V/m² where it is small."]}, "run_times": {"this_property": ["r²SCAN single point with electric field gradients (6 atoms, 1,960 k-points): 11 s on 16 vCPUs (Intel Xeon).", "r²SCAN single point with electric field gradients (6 atoms, 968 k-points): 32 s on 4 vCPUs (Intel Xeon).", "r²SCAN single point (6 atoms, 432 k-points): 14 s on 4 vCPUs (Intel Xeon).", "Together these used 6.0 vCPU-minutes."]}}